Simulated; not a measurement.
{"formula": "Na2HgNiF6", "space_group": "P2_1/c", "property": "magnetic ordering temperature, exchange couplings and magnons", "method": {"name": "r²SCAN+U (U = 2.4 eV on Ni) fit to collinear orders' energies, with a classical Monte Carlo", "program": "The DFT code and UppASD 6.0.2", "known_error": "On oxides and fluorides with a U it was mostly too low, and came within a quarter of the measured ordering temperature for 7 of 9 in our first test but only 1 of 11 in a second, where it gave 0.1 to 2 times the measured one, and it was far too high for a ferromagnetic iodide."}, "notes": ["The couplings are from the energies of collinear orders, with the relaxed crystal held. 17 runs were made, in cells of up to 40 atoms. The k-meshes have 16 to 36 points.", "The Curie–Weiss temperature is much rougher than an ordering temperature, and can have the wrong sign where couplings compete.", "A coupling's neighbours are the number of such pairs that an atom of its first site has, on average.", "With the same couplings, quantum spins S would have mean-field and Curie–Weiss temperatures (S + 1)/S times as large as these classical ones.", "With a U the couplings and magnons may still be too strong. Classical spins order too low, which can hide that in the temperature.", "The values leave out spin–orbit coupling.", "The remaining notes are on the crystal's structure and ground state.", "In our tests on five chlorides and bromides, the gap in r²SCAN with a U was up to 1.5 eV too narrow. We have tested no fluoride, whose gap may be several eV too narrow.", "r²SCAN+U can choose the wrong magnetic order, or give one to a crystal that really has none."], "caution": "Some of these results are doubtful; see the notes after them.", "values": {"neel_temperature_K": 3.0, "mean_field_temperature_K": 5.3, "curie_weiss_temperature_K": -8.4, "model_keeps_the_order": true, "magnon_bandwidth_meV": 2.0, "fastest_magnon_speed_km_per_s": 1.2, "mean_spins_with_what_they_induce_μB": {"Ni": 2.0}, "chief_couplings": [{"pair": "Ni–Ni", "distance_Å": 5.51, "neighbours": 2, "spins": "opposed", "J_meV": -0.24}, {"pair": "Ni–Ni", "distance_Å": 5.65, "neighbours": 4, "spins": "half opposed", "J_meV": -0.18}, {"pair": "Ni–Ni", "distance_Å": 5.7, "neighbours": 4, "spins": "half opposed", "J_meV": -0.14}, {"pair": "Ni–Ni", "distance_Å": 5.85, "neighbours": 2, "spins": "opposed", "J_meV": -0.33}, {"pair": "Ni–Ni", "distance_Å": 8.02, "neighbours": 2, "spins": "parallel", "J_meV": 0.02}, {"pair": "Ni–Ni", "distance_Å": 8.04, "neighbours": 2, "spins": "parallel", "J_meV": 0.1}]}, "structure": {"cell": {"a": 5.507, "b": 5.851, "c": 9.783, "beta": 124.99}, "sites": [["Na", "4e", 0.2493, 0.0568, 0.7357], ["Hg", "2a", 0, 0, 0], ["Ni", "2d", 0.5, 0, 0.5], ["F", "4e", 0.1434, 0.0797, 0.2717], ["F", "4e", 0.2428, 0.6711, 0.0473], ["F", "4e", 0.4211, 0.217, 0.0876]], "relaxed_in": "r²SCAN+U (U = 2.4 eV on Ni)", "starting_structure": "a calculated one from the Alexandria database"}, "ground_state": {"method": "r²SCAN+U", "program": "dft", "energy_above_hull_meV_per_atom": 24, "magnetic_order": "antiferromagnetic"}, "notes_on_the_results": {"notes": ["They are fitted to E = −Σ J e·e over pairs of unit vectors, so a positive J favours parallel spins. There are 6 couplings, out to 8.0 Å, which take in those of longer bonds. The fit has no separate term for one bond within that reach, at 8.04 Å, so its coupling is either missing or taken in by others. The fit misses the energies by 0.00 meV per spin, where those energies span 1.8 meV per spin.", "All of one atom's couplings add up to: Ni +1.37 meV. In such a sum each counts as positive where it favours this order. In the model, parallel spins lie 1.8 meV per spin above this order, with the structure held.", "In the model this order is stable against every small turn, so no spiral, canting or other order lies lower.", "Couplings that oppose this order cancel 32% of those that favour it. The Monte Carlo's figure is sensitive to errors in that share.", "The magnons are from linear spin-wave theory without anisotropy. The lowest branch's long waves travel at up to 0.55 km/s. Another branch, with little or no gap, reaches 1.2 km/s, by the same theory in our own scripts. The second is taken as the magnons' speed."]}, "run_times": {"this_property": ["r²SCAN+U single point, 16 runs (spin-polarised): from 10 s to 28 s (both of those: 40 atoms, 16 k-points) on 16 vCPUs, summing to 4.6 min.", "r²SCAN+U single point (20 atoms, 36 k-points, spin-polarised): 51 s on 4 vCPUs (Intel Xeon).", "UppASD, classical Heisenberg Monte Carlo temperature scan with the model's ground state and spin waves (4 spins and 32 couplings per cell, supercells of some thousands of spins): 14 s on 16 vCPUs (Intel Xeon).", "Together these used 80 vCPU-minutes."]}}